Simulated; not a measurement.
{"formula": "SrCuScSe3", "space_group": "Pnma", "property": "refractive index and optical absorption", "method": {"name": "r²SCAN by independent particles, moved to HSE06's gap, without excitons, local fields, phonons or spin–orbit coupling", "program": "dft", "known_error": "In our tests on 54 crystals with direct gaps over 1.2 eV, it missed the refractive index measured below the gap by 3% on average, while Abbe numbers were about a quarter too high, and absorption near the edge was often only half the measured."}, "notes": ["The onsets share the error of HSE06's gap. In our tests on 80 compounds of Cu or Ag, HSE06 missed the measured gap by 0.35 eV on average, and was usually too narrow.", "The remaining notes are on the crystal's structure and ground state.", "r²SCAN puts Cu's and Ag's filled d levels too high, so such a compound's gap is typically 0.6 to 1.1 eV too narrow, and can close."], "caution": "Some of these results are doubtful; see the notes after them.", "structure": {"cell": {"a": 13.565, "b": 3.975, "c": 10.371}, "sites": [["Sr", "4c", 0.2269, 0.25, 0.0406], ["Cu", "4c", 0.4929, 0.25, 0.5863], ["Sc", "4c", 0.015, 0.25, 0.3314], ["Se", "4c", 0.1012, 0.25, 0.5673], ["Se", "4c", 0.3619, 0.25, 0.7504], ["Se", "4c", 0.3997, 0.25, 0.3777]], "relaxed_in": "r²SCAN", "starting_structure": "a calculated one from the Open Quantum Materials Database"}, "values": {"refractive_index_at_long_wavelengths": 2.64, "electronic_permittivity": 6.99, "refractive_index_at_589_nm": 2.97, "refractive_index_at_589_nm_by_polarisation": {"along a": 2.77, "along b": 2.94, "along c": 3.17}, "birefringence_at_long_wavelengths": 0.177, "birefringence_at_589_nm": 0.397, "abbe_number": null, "onset_of_direct_absorption_at_1_per_μm_eV": 2.12, "onset_above_band_gap_eV": 0.65, "onset_of_direct_absorption_at_10_per_μm_eV": 2.8, "direct_absorption_at_589_nm_per_μm": 0.94, "efficiency_of_an_ideal_solar_cell_0.5_μm_thick_by_direct_absorption_percent": 15.5}, "ground_state": {"method": "r²SCAN", "program": "dft", "energy_above_hull_meV_per_atom": 6, "magnetic_order": "none"}, "notes_on_the_results": {"notes": ["Every transition is moved up by 0.64 eV, which makes the least direct gap 1.46 eV, as in HSE06. That is also its band gap.", "The transition across r²SCAN's least direct gap, at Γ, is forbidden or nearly so: its Kane energy 2|p|²/m is under 0.01 eV. The first transition at that point whose mean Kane energy is 1 eV or more lies 1.51 eV higher.", "Direct absorption that is under 1 per μm, but can still matter in a thick piece, begins at the least direct gap of 1.46 eV.", "Some polarisation reaches 1 per μm at 1.91 eV, and at 2.47 eV all of them do, a spread of 0.56 eV. By axis, it is first reached at 2.47 eV along a, 1.91 eV along b and 2.09 eV along c.", "Up to 8 eV, the mean ε₂, smoothed by 0.1 eV, has peaks of 6.7 at 3.1 eV and 8.1 at 6.1 eV.", "Light of 589 nm lies above the direct gap, so the index there is the real part of a complex one, which we haven't tested and which can change fast with the wavelength. The mean index rises by 0.3222 from 656 to 486 nm, for an Abbe number of 6.1, which doesn't count, since the crystal absorbs at or near those wavelengths.", "Sunlight (AM1.5G) offers 30.4 mA/cm² above the band gap of 1.46 eV, of which a film 500 nm thick on a mirror, with no reflection at its front, absorbs 14.7. With only the radiative loss of a perfect absorber with that gap, a film's efficiency would be 15.5%.", "The remaining notes are on the crystal's structure and ground state.", "The crystal lies 6 meV per atom above another structure of this formula, one from OQMD in space group Cmcm."]}, "run_times": {"this_property": ["HSE06 single point (24 atoms, 32 k-points): 39 s on 32 vCPUs (Intel Xeon).", "r²SCAN single point with independent-particle optics (24 atoms, 56 k-points, 28-point k-mesh for the optics, 320 bands, k·p interpolation between the k-points): 6.6 min on 4 vCPUs (AMD EPYC).", "r²SCAN single point with independent-particle optics (24 atoms, 56 k-points, 1 k-point for the optics, 75 empty bands): 2.6 min on 4 vCPUs (AMD EPYC).", "Together these used 58 vCPU-minutes."]}}